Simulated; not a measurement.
{"formula": "ScPt2Ga2", "space_group": "P2_1/m", "property": "orbital make-up of the electronic states", "method": {"name": "r²SCAN, with Löwdin's projections of the states", "program": "our DFT code", "known_error": "In our tests on 61 crystals, our DFT code and VASP agreed within 0.05 eV on a centre and 1 point on a share nine times in ten, but another choice of orbitals often changes a share by 10 to 60% of itself, and typically moves a centre by 0.1 eV, or by 0.3 for an early metal's d and 0.7 for a metal's p."}, "notes": ["Our DFT code projects the states on free atoms' orbitals, made orthogonal by Löwdin's method, and our own script averages over energy, so counts and shares are approximate.", "A shell's centre is the mean energy of the middle 80% of its filled states, over all its element's atoms, and its marks are the means around their 10% and 90% points. Its count includes its share of the bonds, so a formally empty shell has one too.", "Energies are from the Fermi level, and states are counted down to −12 eV, or −17 for Sc 3d, Ga 4s and Ga 4p. A shell may have gaps between its marks, so its centre is a mean and needn't be a level. Weight in a distant band can pull a mark far out, and the centre too.", "Densities of states are of both spins, and are converged to about 5%, except beside narrow peaks and in dips. Those at the Fermi level are averaged over about 0.1 eV, so beside a steep edge they take in its tail.", "The rest of the states lies in shells that aren't named, such as most elements' outer s, or in no orbital, as between the atoms. Most metals' empty p shells aren't projected on, so their neighbours' counts and shares take in part of that weight.", "The d shell of Sc is wide enough to take in part of the neighbours' states, so its weight in the filled states and at the Fermi level can be too high.", "These states are calculated without spin–orbit coupling, which would split Pt 5d."], "structure": {"cell": {"a": 4.887, "b": 4.416, "c": 8.293, "beta": 103.57}, "sites": [["Sc", "2e", 0.1372, 0.25, 0.2805], ["Pt", "2e", 0.1106, 0.25, 0.9098], ["Pt", "2e", 0.6789, 0.25, 0.5032], ["Ga", "2e", 0.2322, 0.25, 0.6348], ["Ga", "2e", 0.6335, 0.25, 0.9585]], "relaxed_in": "r²SCAN", "starting_structure": "a calculated one from the Alexandria database"}, "values": {"filled_shells": {"Sc 3d": {"electrons_per_atom": 1.7, "centre_eV": -2.62, "lower_mark_eV": -6.3, "upper_mark_eV": -0.3}, "Pt 5d": {"electrons_per_atom": 9.0, "centre_eV": -3.8, "lower_mark_eV": -5.6, "upper_mark_eV": -2.1}, "Ga 4s": {"electrons_per_atom": 1.2, "centre_eV": -7.07, "lower_mark_eV": -9.6, "upper_mark_eV": -1.9}, "Ga 4p": {"electrons_per_atom": 2.3, "centre_eV": -3.72, "lower_mark_eV": -7.6, "upper_mark_eV": -0.6}}, "states_at_the_fermi_level_per_eV_per_atom": 0.32, "mean_states_per_eV_per_atom_in_ranges_from_the_fermi_level": {"−1.5 to 0 eV": 0.43, "−0.3 to 0 eV": 0.42, "0 to 0.3 eV": 0.26, "0 to 1.5 eV": 0.36}, "shares_at_the_fermi_level_percent": {"Sc 3d": 32, "Ga 4p": 32, "Pt 5d": 20, "Ga 4s": 5, "the rest": 10}, "states_at_the_fermi_level_per_eV_per_atom_of_its_element": {"Sc 3d": 0.51, "Pt 5d": 0.16, "Ga 4s": 0.038, "Ga 4p": 0.26}}, "ground_state": {"method": "r²SCAN", "program": "our DFT code", "energy_above_hull_meV_per_atom": 80, "magnetic_order": "none"}, "notes_on_the_results": {"notes": ["Within 1.5 eV of the Fermi level the density of states, per eV and atom and averaged over about 0.1 eV, is highest (0.58) at the upper end of that range. Within 1.5 eV of the Fermi level it is lowest (0.21) at +0.40 eV."]}, "run_times": {"this_property": ["Our DFT code, r²SCAN single point with density of states (10 atoms, 320 k-points, 1,680-point k-mesh for the density of states): 41 s on 16 vCPUs (AMD EPYC)."]}}